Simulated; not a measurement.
{"formula": "BiO2", "space_group": "R3m", "property": "orbital make-up of the electronic states", "method": {"name": "r²SCAN, with Löwdin's projections of the states", "program": "our DFT code", "known_error": "In our tests on 61 crystals, our DFT code and VASP agreed within 0.05 eV on a centre and 1 point on a share nine times in ten, but another choice of orbitals often changes a share by 10 to 60% of itself, and typically moves a centre by 0.1 eV, or by 0.3 for an early metal's d and 0.7 for a metal's p."}, "notes": ["Our DFT code projects the states on free atoms' orbitals, made orthogonal by Löwdin's method, and our own script averages over energy, so counts and shares are approximate.", "A shell's centre is the mean energy of the middle 80% of its filled states, over all its element's atoms, and its marks are the means around their 10% and 90% points. Its count includes its share of the bonds, so a formally empty shell has one too.", "What a shell has below the lowest energy that is counted, as in the 2s bands of N, O and F, is left out, so its count can be short.", "Energies are from the Fermi level, and states are counted down to −12 eV, or −17 for Bi 6s. A shell may have gaps between its marks, so its centre is a mean and needn't be a level. Weight in a distant band can pull a mark far out, and the centre too.", "Densities of states are of both spins, and are converged to about 5%, except beside narrow peaks and in dips. Those at the Fermi level are averaged over about 0.1 eV, so beside a steep edge they take in its tail.", "The rest of the states lies in shells that aren't named, such as most elements' outer s, or in no orbital, as between the atoms.", "These states are calculated without spin–orbit coupling, which would split Bi 6p.", "The remaining notes are on the crystal's structure and ground state.", "Without a U, r²SCAN can turn an insulating oxide or halide with moments into a metal.", "r²SCAN can give a metal moments that are too large, or that the real one lacks, and can choose the wrong order."], "caution": "The crystal's structure or ground state is in some doubt; see the notes after the results.", "structure": {"cell": {"a": 7.782, "c": 9.617}, "sites": [["Bi", "3a", 0, 0, 0], ["Bi", "9b", 0.1664, 0.8336, 0.3374], ["O", "3a", 0, 0, 0.2968], ["O", "3a", 0, 0, 0.7879], ["O", "9b", 0.1415, 0.8585, 0.0762], ["O", "9b", 0.1435, 0.8565, 0.5741]], "relaxed_in": "r²SCAN", "starting_structure": "a calculated one from the Materials Project"}, "values": {"filled_shells": {"Bi 6s": {"electrons_per_atom": 1.5, "centre_eV": -8.94, "lower_mark_eV": -10.5, "upper_mark_eV": -1.5}, "Bi 6p": {"electrons_per_atom": 1.2, "centre_eV": -4.53, "lower_mark_eV": -5.7, "upper_mark_eV": -2.9}, "O 2p": {"electrons_per_atom": 4.9, "centre_eV": -3.07, "lower_mark_eV": -6.2, "upper_mark_eV": -1.3}}, "states_at_the_fermi_level_per_eV_per_atom": 0.15, "mean_states_per_eV_per_atom_in_ranges_from_the_fermi_level": {"−1.5 to 0 eV": 0.32, "−0.3 to 0 eV": 0.31, "0 to 0.3 eV": 0.26, "0 to 1.5 eV": 0.22}, "shares_at_the_fermi_level_percent": {"O 2p": 73, "Bi 6s": 21, "Bi 6p": 2, "the rest": 3}, "states_at_the_fermi_level_per_eV_per_atom_of_its_element": {"Bi 6s": 0.093, "Bi 6p": 0.009, "O 2p": 0.16}}, "ground_state": {"method": "r²SCAN", "program": "our DFT code", "energy_above_hull_meV_per_atom": 124, "magnetic_order": "ferromagnetic"}, "notes_on_the_results": {"notes": ["Within 1.5 eV of the Fermi level the density of states, per eV and atom and averaged over about 0.1 eV, is highest (0.71) at the lower end of that range. Within 1.5 eV of the Fermi level it is lowest (0.006) at +0.75 eV.", "The remaining notes are on the crystal's structure and ground state.", "The crystal lies 124 meV per atom above another structure of this formula, a measured one (COD 9009765) in space group C2/c."]}, "run_times": {"this_property": ["Our DFT code, r²SCAN single point with density of states (12 atoms, 7×7×7 k-mesh, 12×12×12 k-mesh for the density of states, spin-polarised): 40 s on 16 vCPUs (AMD EPYC)."]}}